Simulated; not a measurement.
{"series": "Guests put into the same voids of amorphous WN, in which only the guest changes", "guest": "Y", "host": "amorphous WN", "what": "One extra Y atom, put in turn into each cell's roomiest void and the roomiest that lies 4.5 Å or more from that, and the lowest way that was found out of the place in which it comes to rest. That can be the site of a host atom, which it has pushed away. These are single hops, often uphill or with neighbours moving too, and not a path across the film.", "method": "Plane-wave PAW DFT in our DFT code, in neutral cells at the host's own lattice, with a Gaussian smearing of 0.1 eV and no vibrational terms. r²SCAN relaxed the atoms to about 0.025 eV/Å, and ran climbing-image elastic bands to 0.06, at the one k-point (¼, ¼, ¼) and without the program's default test that a top has only one unstable direction. Its energies are single points with a search for lower electronic states, on a shifted 2×2×2 mesh, with a smooth cutoff centred on 510 eV, and are extrapolated to no smearing. PBEsol and RPBE have the same structures, scaled to the host's volume in that functional, with no relaxation or search of their own, so a very low barrier can come out negative. They start from r²SCAN's state, or for a foreign guest from V to Ni afresh, with a moment on it.", "search": "The learned potential PET-MAD-S 1.6 let the guest fall, up to six times, to any lower state that it found within 2 Å or behind a barrier under 0.3 eV. It then pulled it in up to 16 directions until it rested in a well 2 Å or more away, and relaxed up to six of those paths. r²SCAN ran up to four of the lowest. From r²SCAN's start, another learned potential then made bands to up to 32 points around the guest, and r²SCAN ran up to three of the lowest. Where r²SCAN met a lower start, both searches proposed again from there, for up to six rounds in all. r²SCAN's lowest band from the last start that moves the guest 1.8 Å or more is given, with any that ends in a well preferred.", "definitions": "The solution energy is the cell's with the guest, less the host's and that of an atom of the guest's element. Where the host relaxed to a lower state once the guest was taken out, that state is the reference (host_settled_by_eV). The barrier is the path's top over its start, and the top over the element is the sum of those two. Any settling of the glass along the path counts in its top and end. An element's reference is its crystal, relaxed in each functional: hexagonal close-packed Y (μB an atom: 0.7 in r²SCAN, though the real metal is no magnet). A rate is (kT/h) exp(−barrier/kT), with that prefactor assumed, for a guest that is already at the start. It ignores the hop back, and so is no rate of diffusion. Neighbours lie within 0.45 Å of the sum of the two covalent radii. Charges and volumes are Bader's, and are null where the program warned of unstable basins at or beside the guest, and for Be, whose charges proved erratic. Moments are Hirshfeld's, and in a host that is otherwise no magnet a small one on the cell alone may be an artefact. atoms_near lists those within 3.6 Å of the guest, by their x, y and z from it in Å. band is at the one k-point, and gives each image's distance of the guest from its start in Å, and its energy in eV. Of the other bands, an unfinished one was usually stopped as too high, so its top is no saddle, and one to no well ends under 0.05 eV below its top. band's_warnings are the program's own codes. estimated_change_at_a_relaxed_volume_eV comes from the pressures and the bulk modulus, and isn't included in any value.", "lab_check": "This missed its check. It rests on three loose measurements of Cu's activation energy, with a mark of 25% on average. The last probably includes the energy of solution, and our mean top over the element is 58% under it. We found no value that we could use for amorphous Ta–N, Ta–Si–N, Ti–Si–N, W–N or a carbide. In 32 scored cases in metallic glasses the same barrier was on average 53% off, and too low in all. So these single hops' barriers and rates shouldn't be taken for those of long-range diffusion. No solution energy was checked.", "known_errors": "Sites differ, so in nitrides and carbides a case's mean solution energy has a standard error of about 0.24 eV (34% of its typical size), and its mean barrier one of 0.23 eV (18%). In other hosts those are 0.16 eV (26%) and 0.18 eV (16%). A missed path leaves a barrier too high, and a missed site leaves a solution energy too high and usually its barrier too low. A settling of the glass that no run exposed counts as binding, and leaves a solution energy too low. The later rounds of the search lowered the first round's top by over 0.1 eV in 161 of 791 voids. In 5% of hops the motion across the top is chiefly the host's, so the barrier of the guest's own step may differ. In 15 cases, a search twice as hard from another seed moved 90 solution energies by a mean of 0.24 eV (31% of their mean size): 22 down and 14 up by over 0.1 eV, and at worst by 2.0. It moved 88 barriers by a mean of 0.29 eV (22% of their mean size): 22 down and 24 up by over 0.1 eV, and at worst by 2.5. It moved those 15 cases' mean barriers by a mean of 0.16 eV (12% of their mean size). Going from the one k-point to the mesh moved 1309 barriers of voids and vacancies by a mean of 0.05 eV (5% of their mean size), and a 3×3×3 mesh then moved 16 voids' barriers by a mean of 0.02 eV (1% of their mean size). VASP's r²SCAN, on the same structures, differed from 23 barriers by a mean of 0.005 eV (0.5% of their mean size). The test of a top's order left 13 voids' barriers unchanged, 12 of them in metallic glasses. Three more, in trial cells of nitrides, gave no comparison, as the repeat found a lower start. No larger cell was tried.", "the_host": {"cells": "3 periodic cells with no surface, chosen from four or five for a low energy and no strong Bragg peak, though so small a cell can be partly ordered or demixed. Learned potentials quenched them from the melt (NEP89, under 1 GPa, at about 200 and 500 K/ps; PET-MAD-S 1.6 at about 300 K/ps), with springs to keep hot anions from pairing. The learned PET-MAD-S 1.6 annealed each briefly and kept whichever of 360 or more local disturbances, swaps of unlike atoms among them, lowered it, and r²SCAN relaxed it to about zero stress. Such a glass can still settle further, and a deposited film can be more porous, less pure or crystalline.", "atoms_in_a_cell": {"N": 56, "W": 56}, "in_r²SCAN_without_spin": {"density_g_cm3": 14.01, "one_cell's_rough_bulk_modulus_GPa": 280, "states_at_the_Fermi_level_per_eV_and_atom": 0.3, "mean_Bader_charges_e": {"N": -1.47, "W": 1.47}}}, "over_the_voids": {"top_over_the_element_eV": {"count": 6, "r²SCAN's_range": [-0.11], "r²SCAN's_standard_error": 0.42, "methods'_agreement_beyond_0.05_eV": {"on_each_member's_sign": {"agree": 4, "disagree": 2}, "on_each_pair's_order": {"agree": 12, "disagree": 3}}}}, "voids": [{"cell": 1, "doubts": ["Some of these results are doubtful; see the notes after them."], "top_over_the_element_eV": {"RPBE": -0.59}, "in_r²SCAN": {"start's_distance_from_the_void_Å": 0.7, "at_the_start": {"neighbours": {"N": {"count": 7, "shortest_Å": 2.23, "mean_Å": 2.44}, "W": {"count": 11, "shortest_Å": 2.87, "mean_Å": 3.37}}, "charge_e": 1.99, "volume_Å³": 12.0, "moment_μB": 0.0}, "host_atoms_displaced_over_1_Å_at_the_start": {}, "rise_in_the_cell's_pressure_on_insertion_GPa": 1.95, "estimated_change_at_a_relaxed_volume_eV": {"solution_energy": -0.05, "barrier": -0.11}, "at_the_top": {"neighbours": {"N": {"count": 7, "shortest_Å": 2.25, "mean_Å": 2.46}, "W": {"count": 11, "shortest_Å": 2.99, "mean_Å": 3.5}}, "charge_e": 2.06, "volume_Å³": 12.6, "moment_μB": 0.0}, "moving_most_across_the_top": "W, 3.6 Å from the guest", "at_the_end": {"neighbours": {"N": {"count": 6, "shortest_Å": 2.2, "mean_Å": 2.34}, "W": {"count": 11, "shortest_Å": 2.92, "mean_Å": 3.35}}, "charge_e": 1.93, "volume_Å³": 12.2, "moment_μB": 0.0}, "jump_Å": 2.22, "neighbours_left_behind": 11, "other_atoms_that_moved_over_1_Å": ["W 2.7", "W 1.9", "W 1.7"], "band": [[0.0, 0.0], [0.2, 0.05], [0.3, 0.53], [0.4, 1.12], [0.5, 0.19], [0.5, -0.1], [0.2, 1.07], [0.3, -0.46], [0.5, -0.57], [2.2, 0.7], [2.2, -0.03]], "band's_warnings": ["neb_end_point"], "other_bands'_tops_eV": ["1.80", "2.13 (unfinished)", "4.15 (unfinished)"], "moved_with_spin": false, "rise_in_the_cell's_pressure_from_start_to_top_GPa": 1.46}, "notes_on_the_results": {"doubts": ["The motion across the top is chiefly that of other atoms, so the barrier of the hopping atom's own step may differ.", "Between its ends the band dips 0.5 eV below both, so the barrier isn't that of leaving the lowest state on the way."]}}, {"cell": 1, "top_over_the_element_eV": {"r²SCAN": -0.22, "PBEsol": -0.08, "RPBE": 0.19}, "in_r²SCAN": {"start's_distance_from_the_void_Å": 3.4, "at_the_start": {"neighbours": {"N": {"count": 7, "shortest_Å": 2.21, "mean_Å": 2.48}, "W": {"count": 9, "shortest_Å": 3.06, "mean_Å": 3.28}}, "charge_e": 1.96, "volume_Å³": 12.8, "moment_μB": 0.0}, "host_atoms_displaced_over_1_Å_at_the_start": {"N": 5, "W": 1}, "rise_in_the_cell's_pressure_on_insertion_GPa": 0.88, "estimated_change_at_a_relaxed_volume_eV": {"solution_energy": -0.01, "barrier": -0.23}, "at_the_top": {"neighbours": {"N": {"count": 6, "shortest_Å": 2.17, "mean_Å": 2.41}, "W": {"count": 9, "shortest_Å": 2.97, "mean_Å": 3.51}}, "charge_e": 2.07, "volume_Å³": 13.5, "moment_μB": 0.0}, "moving_most_across_the_top": "the guest", "at_the_end": {"neighbours": {"N": {"count": 6, "shortest_Å": 2.19, "mean_Å": 2.38}, "W": {"count": 8, "shortest_Å": 2.88, "mean_Å": 3.4}}, "charge_e": 2.03, "volume_Å³": 13.5, "moment_μB": 0.0}, "jump_Å": 2.18, "neighbours_left_behind": 8, "other_atoms_that_moved_over_1_Å": ["W 2.1", "N 1.2", "W 1.2"], "band": [[0.0, 0.0], [0.0, 0.26], [0.1, 0.41], [0.2, 1.99], [0.2, 2.12], [0.4, 1.99], [0.7, 1.67], [1.2, 1.61], [1.3, 2.1], [1.8, 2.43], [2.2, 2.32]], "other_bands'_tops_eV": ["5.36 (unfinished)"], "proposed_paths_that_gave_no_band": 1, "moved_with_spin": false, "rise_in_the_cell's_pressure_from_start_to_top_GPa": 3.27}}, {"cell": 2, "doubts": ["Some of these results are doubtful; see the notes after them."], "host_settled_by_eV": {"r²SCAN": 1.19}, "in_r²SCAN": {"start's_distance_from_the_void_Å": 0.5, "at_the_start": {"neighbours": {"N": {"count": 9, "shortest_Å": 2.35, "mean_Å": 2.58}, "W": {"count": 11, "shortest_Å": 3.07, "mean_Å": 3.38}}, "charge_e": 2.01, "volume_Å³": 12.4, "moment_μB": 0.0, "atoms_near": "N -1.38 1.89 -0.22; N 0.98 -1.55 -1.48; N 0.21 0.77 2.27; N 2.26 -0.41 1.06; N -1.71 -1.48 -1.13; N -0.02 -2.24 1.28; N 1.28 2.35 0.09; N -2.11 -0.66 1.88; N 0.68 1.30 -2.52; W -0.44 -2.96 -0.70; W -2.80 0.85 0.96; W -0.37 2.73 1.43; W 2.74 -1.46 -0.60; W 1.12 -1.10 2.78; W 3.03 1.11 -0.27; W -0.01 2.90 -1.49; W 1.80 -0.28 -2.81"}, "host_atoms_displaced_over_1_Å_at_the_start": {"W": 3}, "rise_in_the_cell's_pressure_on_insertion_GPa": 1.42, "estimated_change_at_a_relaxed_volume_eV": {"solution_energy": -0.02, "barrier": -0.14}, "at_the_top": {"neighbours": {"N": {"count": 6, "shortest_Å": 2.21, "mean_Å": 2.37}, "W": {"count": 9, "shortest_Å": 2.98, "mean_Å": 3.3}}, "charge_e": 1.97, "volume_Å³": 12.8, "moment_μB": 0.0, "atoms_near": "N 0.93 -1.01 1.73; N -1.36 -0.62 -1.65; N -1.97 -0.58 1.15; N 0.26 2.38 -0.19; N 1.92 0.34 -1.46; N -0.24 -2.61 0.15; W 2.21 1.97 -0.32; W -0.86 -2.07 1.99; W 0.38 0.18 -2.98; W -3.03 0.06 -0.51; W -0.60 2.46 -1.98; N -2.39 1.97 -0.97; N 0.96 -1.98 -2.43; W -1.79 -2.60 -1.13; W 2.48 -0.58 2.41; N 3.19 0.96 1.11"}, "moving_most_across_the_top": "the guest", "at_the_end": {"neighbours": {"N": {"count": 7, "shortest_Å": 2.23, "mean_Å": 2.49}, "W": {"count": 10, "shortest_Å": 3.04, "mean_Å": 3.28}}, "charge_e": 1.95, "volume_Å³": 12.5, "moment_μB": 0.0}, "jump_Å": 3.64, "neighbours_left_behind": 15, "other_atoms_that_moved_over_1_Å": ["W 1.7", "W 1.1", "N 1.1"], "band": [[0.0, 0.0], [1.4, 0.9], [1.7, 1.24], [1.9, 1.14], [2.0, 0.95], [2.0, 1.32], [2.7, 2.45], [3.2, 2.25], [3.3, 2.36], [3.4, 1.93], [3.6, 1.49]], "other_bands'_tops_eV": ["2.64", "2.64", "2.69", "3.37 (unfinished)", "4.57 (unfinished)", "4.95 (unfinished)"], "moved_with_spin": false, "rise_in_the_cell's_pressure_from_start_to_top_GPa": 2.13}, "notes_on_the_results": {"doubts": ["The host settled by 1.2 eV around this guest, so its cell is no longer quite the one that other guests met."]}}, {"cell": 2, "top_over_the_element_eV": {"PBEsol": -1.73, "RPBE": -0.7}, "in_r²SCAN": {"start's_distance_from_the_void_Å": 1.6, "at_the_start": {"neighbours": {"N": {"count": 5, "shortest_Å": 2.18, "mean_Å": 2.31}, "W": {"count": 9, "shortest_Å": 2.88, "mean_Å": 3.36}}, "charge_e": 1.91, "volume_Å³": 13.3, "moment_μB": 0.0}, "host_atoms_displaced_over_1_Å_at_the_start": {"W": 2}, "rise_in_the_cell's_pressure_on_insertion_GPa": 2.15, "estimated_change_at_a_relaxed_volume_eV": {"solution_energy": -0.08, "barrier": 0.05}, "at_the_top": {"neighbours": {"N": {"count": 7, "shortest_Å": 2.15, "mean_Å": 2.61}, "W": {"count": 9, "shortest_Å": 2.71, "mean_Å": 3.32}}, "charge_e": 1.91, "volume_Å³": 13.6, "moment_μB": 0.0}, "moving_most_across_the_top": "the guest", "at_the_end": {"neighbours": {"N": {"count": 6, "shortest_Å": 2.2, "mean_Å": 2.43}, "W": {"count": 9, "shortest_Å": 2.68, "mean_Å": 3.27}}, "charge_e": 1.87, "volume_Å³": 13.0, "moment_μB": 0.0}, "jump_Å": 3.02, "neighbours_left_behind": 9, "other_atoms_that_moved_over_1_Å": [], "band": [[0.0, 0.0], [0.3, 0.19], [0.9, 0.36], [1.0, 0.19], [1.0, 0.07], [1.5, 0.33], [1.9, 1.29], [2.5, 2.12], [3.0, 1.9]], "other_bands'_tops_eV": ["2.50 (unfinished)", "3.24 (unfinished)"], "moved_with_spin": false, "rise_in_the_cell's_pressure_from_start_to_top_GPa": -0.85}}, {"cell": 3, "top_over_the_element_eV": {"r²SCAN": -0.11, "PBEsol": -0.69, "RPBE": 0.1}, "in_r²SCAN": {"start's_distance_from_the_void_Å": 1.2, "at_the_start": {"neighbours": {"N": {"count": 7, "shortest_Å": 2.25, "mean_Å": 2.54}, "W": {"count": 11, "shortest_Å": 2.83, "mean_Å": 3.24}}, "charge_e": 1.79, "volume_Å³": 12.4, "moment_μB": 0.0, "atoms_near": "N -1.11 1.40 -1.36; N -0.86 0.48 2.06; N 2.04 -1.01 -0.23; N -2.47 -0.75 -0.11; N -0.54 -2.09 1.46; N -0.78 -1.50 -2.11; W -1.27 -2.51 -0.36; W -0.86 2.87 0.06; W 1.17 -2.11 -1.83; N 1.48 -0.04 -2.67; W 0.66 1.68 2.49; W 2.77 -0.01 1.42; W -0.65 0.32 -3.06; N 1.07 2.91 -0.66; W -2.78 0.54 1.47; W 0.14 -1.08 3.04; N 2.35 2.06 1.21; W -3.06 0.80 -1.35"}, "host_atoms_displaced_over_1_Å_at_the_start": {}, "rise_in_the_cell's_pressure_on_insertion_GPa": 2.01, "estimated_change_at_a_relaxed_volume_eV": {"solution_energy": -0.06, "barrier": -0.03}, "at_the_top": {"neighbours": {"N": {"count": 6, "shortest_Å": 2.14, "mean_Å": 2.53}, "W": {"count": 11, "shortest_Å": 2.89, "mean_Å": 3.36}}, "charge_e": 1.86, "volume_Å³": 13.3, "moment_μB": 0.0}, "moving_most_across_the_top": "the guest", "at_the_end": {"neighbours": {"N": {"count": 6, "shortest_Å": 2.1, "mean_Å": 2.4}, "W": {"count": 11, "shortest_Å": 2.93, "mean_Å": 3.32}}, "charge_e": 1.92, "volume_Å³": 12.1, "moment_μB": 0.0}, "jump_Å": 2.35, "neighbours_left_behind": 9, "other_atoms_that_moved_over_1_Å": ["W 2.2", "W 2.0", "N 1.2"], "band": [[0.0, 0.0], [0.3, 0.98], [0.6, 1.68], [0.7, 1.15], [1.9, 2.05], [2.1, 1.54], [2.4, 1.56]], "band's_warnings": ["neb_end_point"], "other_bands'_tops_eV": ["3.26", "2.70 (unfinished)", "6.68 (unfinished)", "7.45 (unfinished)"], "moved_with_spin": false, "rise_in_the_cell's_pressure_from_start_to_top_GPa": 0.46}}, {"cell": 3, "doubts": ["Some of these results are doubtful; see the notes after them."], "in_r²SCAN": {"start's_distance_from_the_void_Å": 0.8, "at_the_start": {"neighbours": {"N": {"count": 7, "shortest_Å": 2.28, "mean_Å": 2.38}, "W": {"count": 11, "shortest_Å": 2.96, "mean_Å": 3.43}}, "charge_e": 2.0, "volume_Å³": 12.3, "moment_μB": 0.0, "atoms_near": "N 1.15 1.28 -1.50; N 1.36 -1.62 0.88; N 0.57 0.63 2.15; N -2.00 -0.40 1.26; N -1.26 -1.98 -0.56; N -2.00 0.96 -1.11; N -0.05 2.46 0.38; W -0.57 2.50 -1.49; W -2.88 -0.78 -0.59; W 2.36 -0.03 1.96; W 2.97 1.09 -0.70; W -1.62 -2.26 1.68; W 0.37 -3.35 -0.08; W 0.74 2.58 2.20; N -0.39 -1.53 3.11; N 1.66 -2.67 -1.52; W 2.98 -1.82 -0.22"}, "host_atoms_displaced_over_1_Å_at_the_start": {"N": 4, "W": 3}, "rise_in_the_cell's_pressure_on_insertion_GPa": 3.27, "estimated_change_at_a_relaxed_volume_eV": {"solution_energy": -0.16, "barrier": 0.06}, "at_the_top": {"neighbours": {"N": {"count": 7, "shortest_Å": 2.25, "mean_Å": 2.44}, "W": {"count": 11, "shortest_Å": 3.03, "mean_Å": 3.4}}, "charge_e": 2.03, "volume_Å³": 12.6, "moment_μB": 0.0, "atoms_near": "N 0.49 2.16 0.35; N 0.80 -2.14 -0.08; N -1.10 -0.82 -1.90; N 0.57 -0.76 2.30; N 2.47 -0.02 0.45; N -2.00 -1.21 0.97; N 0.84 1.11 -2.30; W -0.49 -2.64 1.41; N -1.81 2.07 -1.53; W 2.37 1.86 0.92; W 2.12 -1.83 1.49; W 0.27 -2.49 -2.03; W -1.37 2.96 0.35; W -1.22 0.84 -2.97; W -2.77 -1.64 -0.91; N -2.90 1.67 0.50; W 1.09 2.94 -1.37; N -1.39 -3.11 -0.95"}, "moving_most_across_the_top": "W, 3.7 Å from the guest", "at_the_end": {"neighbours": {"N": {"count": 6, "shortest_Å": 2.23, "mean_Å": 2.41}, "W": {"count": 10, "shortest_Å": 3.0, "mean_Å": 3.38}}, "charge_e": 2.03, "volume_Å³": 13.0, "moment_μB": 0.0}, "jump_Å": 1.94, "neighbours_left_behind": 8, "other_atoms_that_moved_over_1_Å": ["N 1.1"], "band": [[0.0, 0.0], [0.5, 0.34], [1.4, 0.42], [1.8, 0.32], [1.8, 0.33], [1.9, 0.22], [1.9, 0.39], [1.9, 0.54], [1.9, 1.06], [1.9, 0.83], [1.9, 0.49]], "other_bands'_tops_eV": ["5.11 (unfinished)"], "proposed_paths_that_gave_no_band": 1, "moved_with_spin": false, "rise_in_the_cell's_pressure_from_start_to_top_GPa": -0.65}, "notes_on_the_results": {"doubts": ["The motion across the top is chiefly that of other atoms, so the barrier of the hopping atom's own step may differ."]}}], "run_times": ["a search for paths on the learned potential PET-MAD-S 1.6 (113 atoms): 7,076 s on 16 vCPUs (AMD EPYC).", "r²SCAN relaxations and elastic bands in our DFT code, for a guest in a void, 16 runs (113 atoms): 202 to 6,952 s each on 16 vCPUs (AMD EPYC, AMD EPYC 9755, Intel Xeon, Intel Xeon 6975P-C).", "searches for saddles and their ends with a learned potential, and not DFT, 7 runs (113 atoms): 13 to 71 s each on one shared H100.", "a search for paths on the learned potential PET-MAD-S 1.6, 3 runs (113 atoms): 2,218 to 2,948 s each on 4 vCPUs (AMD EPYC).", "searches for lower electronic states, and single points in r²SCAN, PBEsol and RPBE, in our DFT code, 5 runs (113 atoms): 3,649 to 4,422 s each on 16 vCPUs (AMD EPYC 9755).", "searches for lower electronic states, and single points in r²SCAN, PBEsol and RPBE, in our DFT code, 4 runs (112 to 113 atoms): 30 to 76 s each on one H100.", "r²SCAN relaxation of an element's crystal in our DFT code (2 atoms): 22 s on 8 vCPUs (AMD EPYC).", "PBEsol relaxation of an element's crystal in our DFT code (2 atoms): 14 s on 8 vCPUs (AMD EPYC).", "RPBE relaxation of an element's crystal in our DFT code (2 atoms): 13 s on 8 vCPUs (AMD EPYC).", "searches for lower electronic states, and single points in r²SCAN, PBEsol and RPBE, in our DFT code (112 atoms): 30 s on one H200."]}